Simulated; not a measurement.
{"material": "amorphous SiO₂/largely crystalline HfO₂ with an oxide layer of 75% Nb and 25% Y", "family": "dipole layers between amorphous silica and largely crystalline hafnia", "design": {"dopant": "Y", "codopant": "Nb", "share": 75}, "added_cations_1e14_per_cm2": {"Nb": 5.44, "Y": 1.81}, "method": "Learned potentials made this structure. NEP89 quenched the two films, and PET-MAD relaxed them, and then, with every mass set to 25 u, melted the middle of the stack at 5000 K, held it at 3200 K for 4.5 ps, cooled it to 1400 K in 9 ps and then to 100 K, and relaxed it. r²SCAN at 500 eV (PAW, Γ point, dipole correction) then relaxed it for up to 12 steps, towards 0.12 eV/Å. Atoms tagged 0 stayed where the potentials put them, and those tagged 2 moved as one body. The undoped stacks' and crystalline oxides' values were calculated beforehand in the DFT code, with the same PAW files. A threshold shift is the vacuum step of a blank, which is the same stack with a layer of HfO₂, less this stack's.", "check_against_measurements": "This method missed its check: for six elements, differences between mean shifts were 0.32 V off, where 0.25 was allowed and predicting no change gives 0.44. That supports a large change's direction, and not its size. The other quantities are unchecked. No measured shift was compared for Nb. Measured with Y alone, in other stacks: −0.14 V for 0.1 nm of its oxide, and −0.22 V for 0.7 nm (Zheng et al., IEEE Transactions on Electron Devices, 2022).", "limits": "There is no silicon channel, gate metal or fixed charge, and the layer was put at the interface by hand. The potentials have no explicit long-range electrostatics. PET-MAD's energies favour large dipoles more than r²SCAN's do, so it probably exaggerates differences between layers. The slab's free faces can set its gap. The melt's height is fixed by an assumed volume for each oxide, which the added thickness mostly repeats.", "note": "This is one small glass. Its step scatters from glass to glass by 0.6 to 1.2 V, depending on the layer, so only the mean of many is a prediction. A state's shares are as the DFT code divides it among the atoms, and another division would give other shares.", "zero_of_the_shifts": "The blank only adds HfO₂ to HfO₂, which should shift nothing, yet its vacuum step lies 0.26 ± 0.05 V from that of the stack with no layer, for an unknown cause. So the zero of these shifts is unsure by about that much, and those from the blank were mostly more negative than the measured ones. This layer's mean shift is negative from the blank and positive from the stack with no layer, so the calculation doesn't show which way it moves a threshold.", "threshold_shift_of_all_cells_V": {"mean": -0.268, "standard_error": 0.062, "cells": 126, "mean_from_the_stack_with_no_layer": 0.007}, "r2SCAN": {"vacuum_step_hafnia_less_silica_eV": -0.809, "slab_gap_eV": 2.947, "highest_filled_state_shares": {"O": 0.94, "Si": 0.0, "Hf": 0.05, "Nb": 0.01, "Y": 0.0}, "lowest_empty_state_shares": {"O": 0.32, "Si": 0.0, "Hf": 0.04, "Nb": 0.64, "Y": 0.0}, "threshold_shift_V": -0.167, "largest_force_left_eV_per_angstrom": 0.209, "dopants": {"Nb": {"effective_coordination_number": 5.31, "oxygen_bond_angstrom": 1.962, "share_of_its_oxygens_on_Si": 0.0, "share_of_its_oxygens_on_Hf": 0.89}, "Y": {"effective_coordination_number": 4.77, "oxygen_bond_angstrom": 2.217, "share_of_its_oxygens_on_Si": 0.0, "share_of_its_oxygens_on_Hf": 0.8}}, "Si_O_Si_bridges": 45, "oxygens_on_one_Si": 6, "O_O_bonds": 0}, "structure_from_the_learned_potentials": {"cell_angstrom": [10.5, 10.5, 30.0], "elements": "O O O O O O Si O Si Si Si O O O O O Si Si Si O O O O O O Si Si Si O O O Si O O O O Si O O O O Si O O O O Si Si O O Si Si O O Si O O O O O Si Si Si Si O O O Si O O O Si O O Hf O O Hf O Hf O O O Hf O Hf O O O O Hf O Hf Hf Hf Hf O O O O O O Hf O O O Hf O Hf O O O O Hf O O Hf Hf O O O Hf O O Hf O Hf O O O Hf Hf O O O Hf Hf O O O O Hf O O O O O O O O O O Nb Nb O O O O Nb Y O O Y O Nb Nb Nb O O O", "tags": "10111001101101000101001001100010000101111001000010001111001111100101010121112212222122111221211121121122211112112222121221122112211122122111222111111111111111111111111111", "positions_angstrom": [[7.893, 2.696, 9.904], [5.072, 6.774, 6.677], [4.515, 6.86, 10.202], [7.85, 4.413, 11.878], [1.793, 7.944, 16.859], [7.881, 7.636, 6.34], [1.552, 8.604, 6.683], [5.806, 8.818, 10.979], [3.226, 5.851, 9.877], [4.148, 9.952, 6.515], [8.107, 0.402, 11.938], [2.057, 4.931, 17.245], [2.979, 3.093, 6.585], [3.548, 2.468, 12.451], [3.766, 5.393, 8.407], [9.77, 1.144, 8.772], [4.413, 2.364, 6.816], [5.7, 9.34, 12.507], [8.202, 1.289, 9.176], [3.298, 4.573, 10.871], [1.189, 4.68, 8.166], [5.832, 3.13, 6.508], [1.859, 0.527, 12.356], [2.469, 7.542, 7.547], [9.342, 5.638, 5.619], [1.106, 8.397, 14.116], [3.428, 0.911, 12.053], [9.357, 4.074, 6.066], [6.7, 7.83, 8.532], [0.802, 9.751, 7.546], [1.634, 6.331, 9.866], [0.252, 5.694, 9.027], [4.373, 0.968, 5.968], [9.897, 6.681, 8.027], [2.63, 5.498, 6.084], [7.253, 6.604, 10.668], [3.447, 0.871, 8.969], [7.563, 1.867, 12.327], [0.608, 9.96, 10.226], [5.618, 3.255, 11.091], [0.58, 8.723, 12.6], [7.42, 2.819, 6.788], [1.883, 1.278, 8.786], [4.718, 4.808, 13.034], [0.444, 3.66, 5.978], [4.423, 2.023, 8.404], [1.805, 4.212, 6.71], [0.62, 0.262, 8.786], [7.228, 9.862, 12.797], [3.784, 10.035, 8.108], [9.432, 7.019, 6.487], [6.34, 7.835, 6.954], [4.569, 0.002, 12.761], [9.661, 5.345, 10.174], [6.04, 7.494, 10.05], [0.159, 7.288, 14.848], [8.34, 2.939, 5.38], [7.462, 1.465, 7.721], [3.86, 9.252, 15.746], [3.735, 0.625, 10.507], [4.296, 3.79, 11.862], [8.522, 5.776, 11.291], [4.045, 8.09, 14.657], [3.541, 6.37, 7.132], [8.438, 3.956, 7.464], [7.923, 0.152, 10.317], [2.795, 9.296, 5.81], [7.203, 3.081, 11.309], [5.598, 9.187, 6.39], [9.718, 0.428, 12.357], [0.24, 7.899, 5.943], [0.596, 10.124, 11.83], [7.816, 3.026, 22.602], [9.25, 2.683, 18.89], [1.884, 6.713, 20.476], [1.196, 8.453, 20.915], [7.816, 10.027, 22.603], [3.978, 1.272, 23.099], [4.379, 6.649, 15.446], [1.312, 6.521, 24.194], [7.86, 1.274, 24.559], [10.344, 6.523, 22.8], [10.343, 3.023, 22.802], [7.995, 3.034, 20.459], [2.607, 4.772, 24.57], [1.312, 3.021, 24.195], [0.54, 6.707, 18.905], [1.349, 2.813, 18.453], [7.183, 4.363, 16.942], [7.859, 4.774, 24.557], [6.567, 3.021, 24.189], [3.829, 8.485, 21.028], [9.23, 4.772, 23.087], [2.375, 2.983, 20.382], [7.717, 6.529, 20.493], [8.025, 9.886, 20.457], [0.166, 1.272, 24.615], [7.095, 4.677, 19.585], [9.027, 4.797, 20.963], [5.42, 1.271, 24.62], [3.328, 1.218, 17.27], [6.04, 2.545, 19.915], [1.313, 10.021, 24.195], [0.166, 4.773, 24.616], [2.566, 6.525, 22.613], [3.852, 3.076, 18.843], [5.48, 4.855, 14.796], [1.329, 9.987, 18.622], [2.204, 10.005, 16.73], [10.342, 10.022, 22.804], [3.853, 9.859, 18.877], [8.735, 1.219, 21.028], [5.09, 10.022, 22.807], [6.566, 6.521, 24.188], [2.607, 1.275, 24.572], [5.419, 8.271, 24.62], [3.226, 6.482, 17.211], [9.23, 1.272, 23.087], [1.315, 4.69, 20.425], [2.565, 3.026, 22.612], [7.817, 6.526, 22.602], [10.24, 7.426, 17.146], [9.143, 10.318, 18.819], [2.607, 8.274, 24.569], [3.979, 8.272, 23.098], [9.003, 8.198, 20.972], [9.263, 5.714, 14.48], [5.42, 4.772, 24.62], [7.859, 8.273, 24.557], [4.897, 5.353, 17.843], [2.328, 9.988, 20.453], [7.202, 6.651, 17.034], [0.165, 8.271, 24.617], [5.091, 3.022, 22.807], [3.903, 4.556, 20.926], [6.567, 10.021, 24.189], [9.23, 8.272, 23.087], [8.461, 7.983, 16.394], [1.1, 1.256, 20.416], [5.615, 6.406, 20.11], [5.091, 6.521, 22.806], [3.978, 4.771, 23.099], [2.565, 10.028, 22.613], [6.629, 8.365, 20.681], [4.186, 3.808, 15.945], [9.156, 6.438, 12.601], [3.317, 7.104, 19.088], [5.282, 8.222, 13.602], [2.63, 7.846, 13.893], [5.941, 1.576, 17.398], [6.149, 10.381, 19.543], [0.493, 0.915, 16.83], [5.198, 4.534, 19.483], [7.08, 2.642, 16.309], [1.11, 9.802, 14.965], [8.62, 1.756, 15.951], [1.76, 2.667, 15.344], [9.799, 5.598, 16.614], [0.031, 1.062, 18.641], [10.358, 1.852, 14.718], [5.735, 7.849, 17.799], [9.782, 3.884, 14.273], [10.478, 4.594, 18.59], [7.229, 5.941, 14.968], [2.726, 3.046, 16.806], [5.108, 8.347, 19.542], [4.843, 1.165, 18.914], [6.373, 3.048, 14.654], [3.717, 1.247, 20.756], [8.425, 6.726, 18.612]]}, "structure_after_r2SCAN": {"cell_angstrom": [10.5, 10.5, 30.0], "elements": "O O O O O O Si O Si Si Si O O O O O Si Si Si O O O O O O Si Si Si O O O Si O O O O Si O O O O Si O O O O Si Si O O Si Si O O Si O O O O O Si Si Si Si O O O Si O O O Si O O Hf O O Hf O Hf O O O Hf O Hf O O O O Hf O Hf Hf Hf Hf O O O O O O Hf O O O Hf O Hf O O O O Hf O O Hf Hf O O O Hf O O Hf O Hf O O O Hf Hf O O O Hf Hf O O O O Hf O O O O O O O O O O Nb Nb O O O O Nb Y O O Y O Nb Nb Nb O O O", "tags": "10111001101101000101001001100010000101111001000010001111001111100101010121112212222122111221211121121122211112112222121221122112211122122111222111111111111111111111111111", "positions_angstrom": [[7.945, 2.71, 9.878], [5.072, 6.774, 6.677], [4.543, 6.829, 10.214], [7.789, 4.422, 11.831], [2.144, 7.649, 16.788], [7.881, 7.636, 6.34], [1.552, 8.604, 6.683], [5.813, 8.859, 10.903], [3.241, 5.834, 9.885], [4.148, 9.952, 6.515], [8.156, 0.384, 11.917], [2.51, 4.66, 17.392], [2.979, 3.093, 6.585], [3.578, 2.416, 12.419], [3.766, 5.393, 8.407], [9.77, 1.144, 8.772], [4.413, 2.364, 6.816], [5.756, 9.31, 12.454], [8.202, 1.289, 9.176], [3.32, 4.503, 10.808], [1.189, 4.68, 8.166], [5.832, 3.13, 6.508], [1.875, 0.504, 12.367], [2.469, 7.542, 7.547], [9.342, 5.638, 5.619], [1.339, 8.241, 14.007], [3.457, 0.852, 12.052], [9.357, 4.074, 6.066], [6.7, 7.83, 8.532], [0.802, 9.751, 7.546], [1.649, 6.315, 9.868], [0.252, 5.694, 9.027], [4.373, 0.968, 5.968], [9.897, 6.681, 8.027], [2.63, 5.498, 6.084], [7.293, 6.66, 10.692], [3.447, 0.871, 8.969], [7.65, 1.862, 12.286], [0.647, 9.935, 10.205], [5.636, 3.113, 11.004], [0.716, 8.644, 12.539], [7.42, 2.819, 6.788], [1.883, 1.278, 8.786], [4.84, 4.72, 12.896], [0.444, 3.66, 5.978], [4.423, 2.023, 8.404], [1.805, 4.212, 6.71], [0.62, 0.262, 8.786], [7.266, 9.853, 12.763], [3.784, 10.035, 8.108], [9.432, 7.019, 6.487], [6.34, 7.835, 6.954], [4.593, -0.067, 12.755], [9.67, 5.362, 10.189], [6.056, 7.493, 10.051], [0.477, 7.082, 14.708], [8.34, 2.939, 5.38], [7.462, 1.465, 7.721], [4.135, 9.052, 15.638], [3.734, 0.582, 10.498], [4.334, 3.707, 11.772], [8.524, 5.777, 11.316], [4.24, 7.906, 14.526], [3.541, 6.37, 7.132], [8.438, 3.956, 7.464], [7.927, 0.144, 10.298], [2.795, 9.296, 5.81], [7.224, 3.055, 11.275], [5.598, 9.187, 6.39], [9.765, 0.348, 12.316], [0.24, 7.899, 5.943], [0.646, 10.059, 11.811], [8.283, 2.767, 22.487], [9.642, 2.402, 18.792], [2.344, 6.456, 20.391], [1.655, 8.189, 20.852], [8.282, 9.768, 22.488], [4.444, 1.013, 22.984], [4.523, 6.449, 15.269], [1.779, 6.262, 24.079], [8.326, 1.015, 24.444], [10.811, 6.264, 22.685], [10.81, 2.764, 22.687], [8.4, 2.774, 20.348], [3.074, 4.513, 24.455], [1.779, 2.762, 24.08], [0.952, 6.462, 18.898], [1.733, 2.549, 18.45], [7.934, 4.025, 16.934], [8.326, 4.515, 24.442], [7.033, 2.762, 24.074], [4.272, 8.216, 20.91], [9.696, 4.514, 22.972], [2.816, 2.722, 20.298], [8.162, 6.302, 20.39], [8.44, 9.632, 20.345], [0.633, 1.013, 24.5], [7.547, 4.445, 19.444], [9.475, 4.528, 20.822], [5.887, 1.012, 24.505], [3.674, 0.973, 17.175], [6.447, 2.341, 19.799], [1.779, 9.762, 24.08], [0.632, 4.514, 24.501], [3.033, 6.266, 22.498], [4.27, 2.845, 18.716], [5.586, 4.653, 14.663], [1.715, 9.716, 18.556], [2.513, 9.758, 16.652], [10.809, 9.762, 22.689], [4.263, 9.608, 18.747], [9.182, 0.962, 20.9], [5.557, 9.763, 22.692], [7.033, 6.262, 24.073], [3.074, 1.016, 24.456], [5.886, 8.012, 24.505], [3.58, 6.229, 17.119], [9.696, 1.013, 22.972], [1.785, 4.434, 20.399], [3.031, 2.767, 22.497], [8.284, 6.267, 22.487], [10.594, 7.105, 17.134], [9.533, 10.006, 18.693], [3.074, 8.015, 24.454], [4.446, 8.012, 22.982], [9.437, 7.956, 20.859], [9.392, 5.734, 14.538], [5.886, 4.513, 24.505], [8.325, 8.014, 24.442], [5.478, 5.101, 17.597], [2.753, 9.724, 20.359], [7.437, 6.159, 17.065], [0.632, 8.012, 24.502], [5.557, 2.763, 22.692], [4.397, 4.312, 20.799], [7.033, 9.762, 24.074], [9.697, 8.013, 22.972], [8.814, 7.235, 16.069], [1.546, 0.988, 20.366], [6.071, 6.156, 19.942], [5.558, 6.262, 22.69], [4.444, 4.512, 22.984], [3.031, 9.769, 22.498], [7.05, 8.114, 20.579], [4.363, 3.621, 15.839], [9.157, 6.382, 12.651], [3.785, 6.823, 18.977], [5.458, 8.096, 13.465], [2.86, 7.747, 13.688], [6.327, 1.408, 17.289], [6.568, 10.135, 19.399], [0.84, 0.731, 16.814], [5.641, 4.272, 19.334], [7.505, 2.411, 16.163], [1.389, 9.578, 14.94], [8.883, 1.349, 15.647], [1.951, 2.568, 15.327], [10.483, 5.291, 16.59], [0.409, 0.798, 18.605], [10.601, 1.894, 14.511], [6.123, 7.625, 17.664], [9.844, 3.837, 14.258], [10.872, 4.348, 18.61], [7.29, 5.635, 15.009], [2.995, 2.791, 16.777], [5.542, 8.11, 19.405], [5.236, 0.905, 18.769], [6.61, 2.917, 14.638], [4.177, 0.995, 20.617], [8.844, 6.558, 18.494]]}, "run_times": ["melt and quench of 2 cells with the learned potential PET-MAD, 64 runs (170 atoms): 3,307 to 7,091 s each on 4 vCPUs (AMD EPYC, Intel Xeon).", "r²SCAN relaxation, 127 runs (170 atoms): 112 to 1,051 s each on 16 vCPUs (AMD EPYC, Intel Xeon).", "HSE06 single point, 4 runs (170 atoms): 429 to 949 s each on 16 vCPUs (AMD EPYC, Intel Xeon)."]}